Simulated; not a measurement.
{"formula": "Tl2IF", "space_group": "Pnma", "property": "Bader charges", "method": {"name": "r²SCAN+rVV10, with Bader's analysis of the density", "program": "our DFT code", "known_error": "In our tests on over 100 crystals, our DFT code's and VASP's mean charges of an element differed by 0.01 e in the median, and by about 0.3 e at most, in perchlorates, where our DFT code's match a calculation with all the electrons."}, "notes": ["Sites are numbered by element in the order of the structure's list, and are given only where an element's atoms differ by 0.05 e or more.", "A Bader charge is not an oxidation state: in a salt it's usually smaller, and in an alloy it also counts how the atoms share the space.", "Our own script averages the atoms' charges, and gives any maximum of the density on a bond between two like atoms of a non-metal or metalloid to those atoms.", "The values leave out spin–orbit coupling.", "The remaining notes are on the crystal's structure and ground state.", "Without spin–orbit coupling, the gap in r²SCAN+rVV10 of a halide of Tl or Pb is typically about 10% too narrow.", "With spin–orbit coupling a gap in r²SCAN+rVV10 is usually too narrow, so it needn't be nearer the real one than the gap without."], "structure": {"cell": {"a": 8.077, "b": 4.851, "c": 12.025}, "sites": [["Tl", "4c", 0.1195, 0.25, 0.2168], ["Tl", "4c", 0.1636, 0.25, 0.5564], ["I", "4c", 0.16, 0.25, 0.8721], ["F", "4c", 0.4696, 0.25, 0.1036]], "relaxed_in": "r²SCAN+rVV10", "starting_structure": "a calculated one from the Alexandria database"}, "values": {"mean_charges_e": {"Tl": 0.7, "I": -0.59, "F": -0.8}, "charges_of_unlike_sites_e": {"Tl1": 0.66, "Tl2": 0.74}, "mean_basin_volumes_Å3": {"Tl": 29.0, "I": 45.3, "F": 14.5}}, "ground_state": {"method": "r²SCAN+rVV10", "program": "our DFT code", "energy_above_hull_meV_per_atom": 2, "magnetic_order": "none"}, "run_times": {"this_property": ["Our DFT code, r²SCAN+rVV10 single point with Bader charges (16 atoms, 96 k-points): 11 s on 16 vCPUs (AMD EPYC)."]}}